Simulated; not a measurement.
{"formula": "Sr2Cu3O4Br2", "space_group": "I4/mmm", "property": "refractive index and optical absorption", "method": {"name": "r²SCAN by independent particles, moved to HSE06's gap, without excitons, local fields, phonons or spin–orbit coupling", "program": "dft", "known_error": "We have no test on magnets, and in our tests on 54 other crystals with direct gaps over 1.2 eV, it missed the refractive index measured below the gap by 3% on average."}, "notes": ["The onsets share the error of HSE06's gap. In our tests on nine magnetic oxides of copper, HSE06's gap was always wider than the measured one, by 1.4 eV on average.", "Coordinates of k are in the reciprocal axes of the conventional cell.", "The remaining notes are on the crystal's structure and ground state.", "r²SCAN can choose the wrong magnetic order, or give one to a crystal that really has none."], "caution": "Some of these results are doubtful; see the notes after them.", "values": {"refractive_index_at_long_wavelengths": 1.99, "electronic_permittivity": 3.96, "refractive_index_at_589_nm": 2.09, "refractive_index_at_589_nm_by_polarisation": {"across c": 2.22, "along c": 1.78}, "birefringence_at_long_wavelengths": 0.342, "birefringence_at_589_nm": 0.45, "abbe_number": null, "onset_of_direct_absorption_at_1_per_μm_eV": 3.51, "onset_above_band_gap_eV": 1.12, "onset_of_direct_absorption_at_10_per_μm_eV": 3.51, "direct_absorption_at_589_nm_per_μm": 0, "efficiency_of_an_ideal_solar_cell_0.5_μm_thick_by_direct_absorption_percent": 0.8}, "structure": {"cell": {"a": 5.47, "c": 13.479}, "sites": [["Sr", "4e", 0, 0, 0.3705], ["Cu", "2a", 0, 0, 0], ["Cu", "4c", 0, 0.5, 0], ["O", "8h", 0.251, 0.251, 0], ["Br", "4d", 0, 0.5, 0.25]], "relaxed_in": "r²SCAN", "starting_structure": "a measured one from the Crystallography Open Database"}, "ground_state": {"method": "r²SCAN", "program": "dft", "energy_above_hull_meV_per_atom": 10, "magnetic_order": "ferrimagnetic", "kind_of_order_is_decided_in_this_method": false}, "notes_on_the_results": {"notes": ["Every transition is moved up by 2.32 eV, which makes the least direct gap 3.51 eV, as in HSE06. The band gap in HSE06 is 2.39 eV, and without phonons nothing is absorbed between the two.", "The transition across r²SCAN's least direct gap, at the zone-boundary point k = (0.5, 0, 0.5), is weak: its Kane energy 2|p|²/m is 1.00 eV, as a mean over polarisations (1.5 across c and 0.00 along c). The first transition at that point whose mean Kane energy is 1 eV or more lies 0.27 eV higher. But absorption is strong just above that gap, so the transition across the least direct gap doesn't describe the edge.", "Some polarisation reaches 1 per μm at 3.51 eV, and at 3.79 eV all of them do, a spread of 0.28 eV. By axis, it is first reached at 3.51 eV across c and 3.79 eV along c.", "Up to 11 eV, the mean ε₂, smoothed, has peaks of 8.4 at 3.9 eV and 5.9 at 10.2 eV.", "The mean index rises by 0.0923 from 656 to 486 nm, for an Abbe number of 11.8, which doesn't count, since with phonons the crystal would absorb some of that light across its indirect gap.", "Sunlight (AM1.5G) offers 7.6 mA/cm² above the band gap of 2.39 eV, of which a film 500 nm thick on a mirror, with no reflection at its front, absorbs 0.4 by direct transitions. With only the radiative loss of a perfect absorber with that gap, a film's efficiency would be 0.8%. With so indirect a gap a real film also absorbs with a phonon's help, as silicon does, and could be far more efficient. That is as uncertain as the absorption near the edge.", "The shift exceeds the gap that it corrects, so the strength of the absorption near the edge is uncertain. Where that absorption is strong, the index is uncertain too, even at long wavelengths. In a magnet one shift for all transitions is crude, and those within an ion's own shell, which colour many such crystals, are missing.", "The order of its spins splits polarisations that the given structure makes alike, so the spread of the onsets is unsure, and the birefringence may owe something to that order.", "The remaining notes are on the crystal's structure and ground state.", "The magnetic order is undecided, since the lowest states are too close to rank with confidence.", "Without a U, the gap in r²SCAN of a compound with moments on an open d shell can be several times too narrow."]}, "run_times": {"this_property": ["HSE06 single point with band energies (11 atoms, 32 k-points, bands at 3 k-points, spin-polarised): 35 s on 16 vCPUs (AMD EPYC).", "r²SCAN single point with independent-particle optics, 2 runs (11 atoms, 512 k-points, spin-polarised): 51 s (1 k-point for the optics, 26 empty bands) and 6.7 min (51 empty bands) on 16 vCPUs (AMD EPYC).", "Together these used 2.2 vCPU-hours."]}}